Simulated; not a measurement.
{"formula": "Ag2Te", "space_group": "Pmmn", "property": "relaxed structure and formation energy", "method": {"name": "r²SCAN", "program": "dft", "known_error": "On compounds other than oxides and halides in our tests, it missed measured formation enthalpies by 0.06 eV per atom and volumes by 1.6% on average. Its competing phases and elements may have used any of our builds. Put on one zero, their energies agreed within 0.13 meV per atom in nine of ten, but about one magnetic run in fifty ended in another state."}, "notes": ["A learned potential took the relaxation's first steps, and DFT finished it. No distortion of lower symmetry was looked for, except any that an order of spins or orbitals brings, so the crystal may be unstable against one.", "The values with spin–orbit coupling rest on a further run, with no atom moved. All the others leave it out.", "The hull is built from a list of measured and predicted phases of these elements, in the same method. Most of those were relaxed by a learned potential and then loosely by DFT, which in a few left the potential's cell as it was.", "In our tests the cohesive energies of 22 transition metals missed by 0.4 eV per atom on average, and a compound carries its elements' errors in proportion.", "The formation energy is relative to fcc Ag and trigonal Te.", "Its two gaps alone don't show whether spin–orbit coupling has inverted the bands.", "r²SCAN puts Cu's and Ag's filled d levels too high, so such a compound's gap is typically 0.6 to 1.1 eV too narrow, and can close."], "caution": "Some of these results are doubtful; see the notes after them.", "values": {"formation_energy_eV_per_atom": -0.088, "energy_above_hull_meV_per_atom": 15, "cohesive_energy_eV_per_atom": 2.76, "band_gap_eV": 0.0, "states_at_fermi_level_per_eV_per_atom": 0.006, "unenhanced_sommerfeld_coefficient_mJ_per_K2_per_mol_of_atoms": 0.015, "density_g_per_cm3": 7.78, "volume_Å3_per_atom": 24.42, "magnetic_order": "none", "formation_energy_with_spin_orbit_eV_per_atom": -0.081, "band_gap_with_spin_orbit_eV": 0.05, "dimensions_of_bonding": 3, "is_polar": false, "nearest_neighbours_Å": {"Ag–Te": 2.87}, "neighbours": {"Ag": "4 Te (1 at 2.87, 2 at 2.93 and 1 at 3.02 Å) and 4 Ag (2 at 2.89, 1 at 2.94 and 1 at 3.20 Å)", "Te": "8 Ag (2 at 2.87, 4 at 2.93 and 2 at 3.02 Å) [distorted TeAg₈ cube]"}, "lowest_mixture_of_other_formulas": [{"formula": "AgTe", "space_group": "Pnma", "share_of_atoms": 0.667, "formation_energy_eV_per_atom": -0.069, "structure_is_from": "the Materials Project"}, {"formula": "Ag", "share_of_atoms": 0.333}], "energy_above_that_mixture_meV_per_atom": -42}, "measured": ["Measured on Ag2Te (P21/c): band gap 0.01 eV (absorption derived from THz-to-UV reflectivity).", "Measured on Ag2Te (P21/c): band gap 0.06 eV (bulk).", "Measured on Ag2Te (P21/c): cohesive energy 2.82 eV per atom (heats of formation).", "Measured on Ag2Te (P21/c): density 8.32 g/cm³.", "Measured on Ag2Te (hessite, III, monoclinic, P21/c): density 8.405 g/cm³ (298 K, X-ray density).", "Measured on Ag2Te (hessite, P21/c): density 8.5 g/cm³.", "Measured on Ag2Te (monoclinic, P21/c): formation enthalpy -36 kJ/mol (298 K).", "Measured on Ag2Te (P21/c): formation enthalpy -36 kJ/mol, or -0.124 eV/atom (298.15 K).", "Measured on Ag2Te (orthorhombic): formation enthalpy -36 kJ/mol (298 K).", "Measured on Ag2Te (P21/c): volume 22.61 Å³/atom (diffraction).", "Measured on Ag2Te (P21/c): volume 22.58 Å³/atom (295 K, diffraction)."], "structure": {"origin_choice": 2, "cell": {"a": 4.823, "b": 6.14, "c": 4.949}, "sites": [["Ag", "4e", 0.25, 0.5107, 0.1603], ["Te", "2a", 0.25, 0.25, 0.678]], "relaxed_in": "r²SCAN", "before_relaxation": {"source": "a calculated one from the Alexandria database", "space_group": "Pmmn", "origin_choice": 2, "cell": {"a": 4.851, "b": 6.172, "c": 4.989}, "sites": [["Ag", "4e", 0.25, 0.5086, 0.1649], ["Te", "2a", 0.25, 0.25, 0.6789]]}}, "notes_on_the_results": {"notes": ["The states at the Fermi level are averaged over about 0.1 eV. The mesh of k-points doesn't resolve so few, so they and the Sommerfeld coefficient are only rough.", "Through its 4 Te, Ag shares edges with 6 Ag, and corners with 16 Ag (Ag–Te–Ag 93 to 178°).", "The crystal lies 15 meV per atom above another structure of this formula, one from our own calculations in space group P2_1/c. That structure has a formation energy of −0.103 eV per atom and 24.8 Å³ per atom, and is listed with 12 atoms in its primitive cell. On its own mesh of k-points, that structure's gap is 0.4 eV in r²SCAN (a full calculation, which looks between those k-points, may find it up to 1 eV narrower, or closed).", "Another structure of this formula, a measured one (COD 2001429) in space group P2_1/c, lies 6 meV per atom below the crystal.", "No lower state came from starting with parallel spins.", "Any gap is under 0.05 eV, as the valence and conduction bands touch or nearly do."]}, "run_times": {"relaxation_and_ground_state": ["The learned potential PET-MAD, first guess at the structure, which DFT may not use (6 atoms): 10 s on 4 vCPUs (AMD EPYC).", "r²SCAN single point, 5 runs (6 atoms): from 7 s (72 k-points, spin-polarised) to 22 s (200 k-points, spin-polarised, light settings) on 4 vCPUs, summing to 59 s.", "r²SCAN relaxation (6 atoms, 240 k-points, 6 steps): 17 s on 4 vCPUs (AMD EPYC).", "r²SCAN single point with band energies, 2 runs (6 atoms, 300 k-points): 10 s (bands at 270 k-points) and 11 s (bands at 805 k-points) on 16 vCPUs.", "r²SCAN single point with band energies, 2 runs (6 atoms, 300 k-points): 19 s (bands at 21 k-points) and 20 s (bands at 17 k-points) on 4 vCPUs (Intel Xeon).", "r²SCAN single point with density of states (6 atoms, 180 k-points, 1,440-point k-mesh for the density of states): 21 s on 4 vCPUs (AMD EPYC).", "r²SCAN+SOC single point with density of states (6 atoms, 180 k-points, 1,440-point k-mesh for the density of states): 20 s on 16 vCPUs (AMD EPYC).", "r²SCAN+SOC single point with band energies, 2 runs (6 atoms, 180 k-points): 9 s (with a search for the band edges over many further k-points) and 16 s (bands at 15 k-points) on 16 vCPUs.", "Together these used 27 vCPU-minutes."]}}